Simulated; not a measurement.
{"formula": "Zn3N2", "space_group": "Ia-3", "property": "lattice thermal conductivity", "of": {"temperature_K": 300}, "method": {"name": "the phonons' Boltzmann equation with three-phonon, four-phonon and isotope scattering, and wave-like tunnelling between branches, on forces from r²SCAN", "program": "Our DFT code, phono3py 4.13 and FourPhonon 1.3, with our own scripts for the force constants", "known_error": "In our test of r²SCAN near 300 K on 7 crystals with such strongly damped phonons, it was typically a factor of 1.4 from the measured value, and mostly too low."}, "notes": ["The conductivity is a mean over directions, for the perfect lattice as it is at 0 K, whether or not that survives to this temperature.", "The force constants were fitted to the forces in 36 randomly displaced supercells, without the long-range forces of Born charges, for which the crystal's gap in r²SCAN is too narrow.", "The strongest bonds set the cubic forces' share, which says little of a loosely held atom.", "The carriers' medians are weighted by the heat that each mode carries, and that of the free path needn't be the product of the other two. These medians follow whichever modes still carry the heat, so more scattering can raise them.", "Branches are counted from the lowest at each wavevector.", "The phonons' mesh has 125 wavevectors, and a listed mode's share of the heat is that of all its equivalent wavevectors together. The modes nearest Γ also stand for the longer waves that the mesh misses, so their shares, and those of the lowest frequencies, depend on the mesh.", "Tunnelling between branches is in the conductivity, and is left out of the shares of the heat and of the medians.", "The grains' walls are taken to scatter every phonon.", "Wavevectors q are in the reciprocal axes of the conventional cell."], "caution": "Some of these results are doubtful; see the notes after them.", "structure": {"cell": {"a": 9.716}, "sites": [["Zn", "48e", 0.0997, 0.1484, 0.6234], ["N", "8a", 0, 0, 0], ["N", "24d", 0.2706, 0, 0.25]], "relaxed_in": "r²SCAN", "starting_structure": "a calculated one from the Materials Project"}, "values": {"conductivity_W_per_m_K": 2.9, "isotopically_pure_conductivity_W_per_m_K": 2.9, "conductivity_in_100_nm_grains_W_per_m_K": 2.1, "frequency_below_which_heat_is_carried_in_100_nm_grains_cm-1": {"50%": 57, "90%": 161}, "percent_of_heat_by_the_lowest_three_branches_in_100_nm_grains": 63, "lattice_thermal_diffusivity_mm2_per_s": 0.97, "isochoric_heat_capacity_MJ_per_m3_K": 3.01, "heat_carriers": {"median_free_path_nm": 36, "median_speed_km_per_s": 2.7, "median_lifetime_ps": 7.9, "percent_of_heat_capacity_that_carries_half_the_heat": 0.29}, "frequency_below_which_heat_is_carried_cm-1": {"50%": 48, "90%": 139}, "percent_of_heat_by_frequency_cm-1": {"0 to 40": 40, "40 to 60": 33, "60 to 80": 6, "80 to 100": 4, "100 to 120": 4, "120 to 140": 3, "140 to 160": 2, "160 to 180": 3, "over 180": 5}, "percent_of_heat_by_branch": {"1": 41, "2": 18, "3": 16, "4": 3, "5": 0, "6": 0, "7 to 120": 21}, "modes_that_carry_the_most_heat": [{"branch": 1, "at": "q = (1/5, 1/5, 0)", "equivalent_wavevectors": 12, "frequency_cm-1": 27, "speed_km_per_s": 2.8, "lifetime_ps": 59, "percent_of_heat": 31.8}, {"branch": 3, "at": "q = (1/5, 1/5, 0)", "equivalent_wavevectors": 12, "frequency_cm-1": 57, "speed_km_per_s": 5.4, "lifetime_ps": 7.8, "percent_of_heat": 16.0}, {"branch": 2, "at": "q = (1/5, 1/5, 0)", "equivalent_wavevectors": 12, "frequency_cm-1": 32, "speed_km_per_s": 3.0, "lifetime_ps": 13, "percent_of_heat": 8.3}, {"branch": 2, "at": "q = (2/5, 1/5, 1/5)", "equivalent_wavevectors": 24, "frequency_cm-1": 48, "speed_km_per_s": 2.6, "lifetime_ps": 9.0, "percent_of_heat": 6.5}, {"branch": 1, "at": "q = (2/5, 2/5, 0)", "equivalent_wavevectors": 12, "frequency_cm-1": 53, "speed_km_per_s": 2.5, "lifetime_ps": 12, "percent_of_heat": 3.6}, {"branch": 1, "at": "q = (2/5, 1/5, 1/5)", "equivalent_wavevectors": 24, "frequency_cm-1": 48, "speed_km_per_s": 2.2, "lifetime_ps": 6.5, "percent_of_heat": 3.5}, {"branch": 4, "at": "q = (2/5, 0, 0)", "equivalent_wavevectors": 6, "frequency_cm-1": 76, "speed_km_per_s": 4.7, "lifetime_ps": 3.9, "percent_of_heat": 2.5}, {"branch": 15, "at": "q = (2/5, 1/5, 1/5)", "equivalent_wavevectors": 24, "frequency_cm-1": 95, "speed_km_per_s": 2.7, "lifetime_ps": 2.1, "percent_of_heat": 1.6}], "heat_capacity_weighted_anharmonic_linewidth_percent_of_frequency": 4.3, "cubic_forces_at_classical_thermal_displacements_percent_of_harmonic": 21, "four_phonon_percent_of_heat_carrying_phonons_scattering": 9, "tunnelling_percent_of_conductivity": 25}, "ground_state": {"method": "r²SCAN", "program": "our DFT code", "energy_above_hull_meV_per_atom": 0, "magnetic_order": "none"}, "notes_on_the_results": {"notes": ["The conductivity would be 8% higher without four-phonon scattering, and unchanged in the relaxation-time approximation.", "Our own correction for the longest sound waves, which phono3py's mesh samples poorly, gives 19% of the conductivity.", "Tunnelling isn't calculated again for the mean values without four-phonon scattering, with one isotope of each element and in grains, but is held at 0.73 W/(m K).", "By the fitted force constants, the lowest optical mode at Γ is 84 cm⁻¹, with 96% of its kinetic energy on Zn; and the lowest mode of the waves that double the cell, at H, is 57 cm⁻¹, with 100% of its kinetic energy on Zn.", "At 300 K its phonons are strongly damped. Heat then also shifts their frequencies, which is left out, and can change the value by a third or more.", "A separate calculation of its harmonic spectrum, by frozen waves, found no imaginary mode at its own wavevectors.", "The remaining notes are on the crystal's structure and ground state.", "Only estimates put some other structures of this formula higher, so one may still be lower. They rest partly on a stored DFT result in ABINIT's r²SCAN, shifted by a fit to the scale of our DFT code's r²SCAN, and partly on a structure that a learned potential relaxed, and DFT didn't.", "In r²SCAN, a gap as narrow as this crystal's is often half the real one, or less."]}, "run_times": {"this_property": ["Drawing of randomly displaced supercells: 3 s on 4 vCPUs (Intel Xeon).", "Our DFT code, r²SCAN single point, 40 runs: from 40 s (120 atoms, 12 k-points) to 3.4 min (200 atoms, 16 k-points) on 16 vCPUs (AMD EPYC), summing to 74 min.", "phono3py and FourPhonon, phonon Boltzmann transport with three-phonon scattering and randomly sampled four-phonon processes, after a fit of force constants to given forces (40 atoms, 125 three-phonon q-points): 2.6 min on 16 vCPUs (Intel Xeon).", "Together these used 20 vCPU-hours."]}}